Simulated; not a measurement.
{"film": "amorphous In–Ga–Zn oxide (In:Ga:Zn = 3:1:2)", "defect": "one H in an oxygen vacancy", "method": "Plane-wave PAW DFT in VASP 6.6.1, with the potentials In_d, Ga_d_GW, Zn, O and H, at 450 eV, in a periodic amorphous cell of about 72 metal atoms, made self-consistent at the one k-point (¼, ¼, ¼). Each run begins with a rough one in PBEsol, which in a charged cell gives a BRMIX warning, as it starts from neutral atoms. Every run is a single point at a structure that r²SCAN relaxed in our DFT code, in a cell that a learned potential had quenched. A defect's structure is a minimum from a search about one site. It needn't be the lowest there, nor its charge the stable one. The cell has one defect for about 100 O, and a uniform background cancels any charge. Its O are matched to the perfect film's by the least movement, which also names any vacant site, and a distance from the defect is from the nearest of that site and its H. r²SCAN and LAK are meta-GGAs, and HSE06 is a screened hybrid. A hyperfine coupling, as ESR or ENDOR sees it, is between the cell's one unpaired electron and a nucleus, with the atoms at rest, scalar relativity and no spin–orbit coupling. It has an isotropic (Fermi contact) part and a dipolar one, and its principal values include both. The core's polarisation is included for O, and left out for the metals. The nuclear g-factors are 5.586 for ¹H, −0.758 for ¹⁷O, 1.231 for ¹¹⁵In, 1.344 for ⁶⁹Ga and 0.350 for ⁶⁷Zn, from PySCF's table. An atom's spin is that within its own sphere, so the atoms' spins add up to less than one, and H's small sphere holds only about 37% of a neutral H atom's. The spread is the share of the atoms over which the spin lies, by the participation ratio of their spins' sizes. The pattern's standard deviation is that in field of all the ESR lines together, resolved splittings included, from the couplings of all the cell's In, Ga and H, taken as those isotopes, over all directions, at a g of 2 and in a much greater field. It isn't one line's width, and where one nucleus gives most of it, ESR may see separate lines. In, Ga and Zn count as bonded to O within 2.65, 2.35 and 2.5 Å, and to H within 2.45, 2.2 and 2.25, and H to O within 1.3.", "film's_making": "The film is modelled by 7 cubic, periodic and stoichiometric cells of 168 atoms, with no surface and no hydrogen of their own. A learned potential cooled each from a melt, at 10 K/ps from 1,900 to 700 K, at no pressure. 1 more of this film's cells was dropped for beginning to crystallise. r²SCAN relaxed the cells to zero pressure, though a cube keeps a shear stress of about 1 GPa, and aged them: it put a vacancy (neutral, and +2) or a proton at each O, or a hydride beside each metal atom, relaxed, undid that and relaxed again, and kept any form that was over 0.04 eV lower with no O–O or metal–metal bond. A wider search can still find lower ones. A sputtered or ALD film isn't made so, and its structure may differ.", "known_errors": "Such a form is almost never the stable one, and many sites have none. Of about 2,100, 99% lay over the mean of the two neighbouring charges in HSE06, and a neutral H atom by 1.7 to 3.2 eV. In eight small radicals in r²SCAN, each element's largest principal values were on average within 3% of those of PySCF with all electrons. In another, whose spin lies in a p orbital of O, r²SCAN's isotropic part there was 50% too large, and HSE06's 4%. At a Zn with spin in its d shell, the core's term that is left out can exceed the isotropic coupling. In six defects' cells in r²SCAN, four k-points moved the largest isotropic coupling by at most 3%, though in three the gap closed, so a larger cell, which wasn't tried, might not hold the electron so. LAK's and HSE06's values are at r²SCAN's structure, and would differ at their own. No second code has repeated a film.", "lab_check": "Against the largest principal values at ten nuclei, of interstitial Zn in ZnSe, H in CaF₂, muonium in MgO and the radicals ZnH, GaO and InO, HSE06's median miss was 5%, with eight within 30%, which passes our bars of 15% and three quarters. r²SCAN's was 5%, and LAK's 6%. But the only Ga and In among them, in GaO and InO, were 46 and 68% too small in HSE06, 30 and 44% in r²SCAN, and 10 and 12% in LAK. We found no measured coupling of a vacancy, or in a film.", "series": "Hyperfine couplings: single H atoms in oxygen vacancies in amorphous In–Ga–Zn oxide (In:Ga:Zn = 3:1:2)", "cell": {"name": "cell 6, site 90", "atoms_with_no_defect": "In36 Ga12 Zn24 O96", "side_Å": 12.86, "film's_density_g/cm³": 6.19}, "charge": "0", "hydrogen_is": "H on metal", "metals_about_the_vacant_site_in_the_perfect_film": "In3", "atoms_within_4_Å_of_the_defect_or_described_below,_by_their_numbers_in_this_cell,_xyz_in_Å": "the vacant site: -0.23 0.26 0.10; H 167: 0.00 0.00 0.00; In 9: 1.47 -1.04 -0.34; In 26: -0.26 2.16 0.57; In 2: -2.03 0.64 -1.49; O 132: -2.33 -1.24 -0.57; O 126: 0.89 2.56 -1.16; O 150: -2.12 2.42 -0.51; O 149: 3.02 0.41 -0.18; O 111: 1.97 -0.59 -2.41; O 159: 0.64 -2.86 -1.21; O 117: -0.72 0.85 -3.11; Zn 63: -1.33 -2.81 -1.25; Zn 65: 1.38 1.35 -2.74; O 78: 2.35 -2.14 1.15; O 102: 2.33 0.36 2.68; O 161: -1.53 1.15 3.55; Zn 57: 2.79 2.57 -0.42; Ga 40: -3.69 -1.48 0.67; O 140: -3.68 -0.10 1.91; Zn 66: 2.00 -1.57 2.98; Ga 41: -1.06 5.51 1.05; In 6: 0.81 4.69 -1.72; O 136: -0.42 3.91 1.76", "about_this_form": ["In r²SCAN this form's highest filled level lies over the conduction edge or within 0.3 eV of it, so in a larger cell the band may take its electrons."], "electrons": "one more than O²⁻, OH⁻, H⁻ and H₂ need", "spin's_spread": {"r²SCAN": 0.03, "LAK": 0.028, "HSE06": 0.024}, "atom_with_the_most_spin_in_its_sphere": {"r²SCAN": "In 26", "LAK": "In 26", "HSE06": "In 26"}, "nuclei,_which_are_any_H_and_the_atoms_with_the_most_spin_or_contact_density": [{"nucleus": "¹H of atom 167", "neighbours_(and_how_many_O_each_metal_has)": "In at 1.84 Å (4 O), In at 2.25 Å (3 O); nearest O at 2.70 and 2.95 Å", "spin_in_s,_p_and_d": {"r²SCAN": "0.016 0.003 0.000", "LAK": "0.013 0.003 0.000", "HSE06": "0.013 0.003 0.000"}, "isotropic_coupling_MHz": {"r²SCAN": 62.6, "LAK": 51.6, "HSE06": 51.8}, "principal_values_MHz": {"r²SCAN": [55.8, 56.6, 75.3], "LAK": [44.1, 44.9, 65.6], "HSE06": [44.4, 45.4, 65.7]}}, {"nucleus": "¹¹⁵In of atom 26", "neighbours": "O at 2.12, 2.12 and 2.16 Å; H at 2.25 Å; nearest metal In at 3.11 Å", "from_the_defect_Å": 1.95, "in_the_perfect_film": "O at 2.09, 2.10, 2.12, 2.19 and 2.26 Å; nearest metal Zn at 3.06 Å", "moved_from_there_Å": 0.22, "spin_in_s,_p_and_d": {"r²SCAN": "0.209 0.073 -0.005", "LAK": "0.226 0.079 -0.010", "HSE06": "0.250 0.070 -0.001"}, "isotropic_coupling_MHz": {"r²SCAN": 6851, "LAK": 7444, "HSE06": 7302}, "principal_values_MHz": {"r²SCAN": [6779, 6786, 6987], "LAK": [7361, 7370, 7601], "HSE06": [7226, 7234, 7447]}}, {"nucleus": "¹⁷O of atom 136", "neighbours_(and_how_many_O_each_metal_has)": "Ga at 1.86 Å (4 O), Zn at 2.06 Å (4 O), In at 2.12 Å (3 O), In at 2.38 Å (6 O)", "from_the_defect_Å": 4.01, "in_the_perfect_film": "Ga at 1.82 Å (4 O), Zn at 1.97 Å (4 O), In at 2.10 Å (5 O), In at 2.62 Å (6 O)", "moved_from_there_Å": 0.22, "spin_in_s,_p_and_d": {"r²SCAN": "0.012 0.051 0.000", "LAK": "0.011 0.057 0.000", "HSE06": "0.013 0.052 0.000"}, "isotropic_coupling_MHz": {"r²SCAN": -109, "LAK": -108, "HSE06": -116}, "principal_values_MHz": {"r²SCAN": [-99, -99, -129], "LAK": [-98, -98, -128], "HSE06": [-105, -105, -138]}}, {"nucleus": "¹¹⁵In of atom 9", "neighbours": "O at 2.05, 2.13, 2.17 and 2.18 Å; H at 1.84 Å; nearest metal Zn at 3.05 Å", "from_the_defect_Å": 1.84, "in_the_perfect_film": "O at 2.08, 2.10, 2.12, 2.18 and 2.19 Å; nearest metal Zn at 3.04 Å", "moved_from_there_Å": 0.09, "spin_in_s,_p_and_d": {"r²SCAN": "0.025 0.027 0.003", "LAK": "0.028 0.031 0.003", "HSE06": "0.030 0.028 0.004"}, "isotropic_coupling_MHz": {"r²SCAN": 786, "LAK": 802, "HSE06": 840}, "principal_values_MHz": {"r²SCAN": [756, 757, 844], "LAK": [772, 772, 863], "HSE06": [809, 809, 901]}}, {"nucleus": "¹⁷O of atom 126", "neighbours_(and_how_many_O_each_metal_has)": "Zn at 2.04 Å (5 O), Zn at 2.05 Å (5 O), In at 2.12 Å (3 O), In at 2.20 Å (6 O)", "from_the_defect_Å": 2.85, "in_the_perfect_film": "Zn at 2.04 Å (5 O), Zn at 2.07 Å (6 O), In at 2.12 Å (5 O), In at 2.15 Å (6 O)", "moved_from_there_Å": 0.11, "spin_in_s,_p_and_d": {"r²SCAN": "0.005 0.042 0.000", "LAK": "0.005 0.045 0.000", "HSE06": "0.006 0.044 0.000"}, "isotropic_coupling_MHz": {"r²SCAN": -45.6, "LAK": -44.7, "HSE06": -49.9}, "principal_values_MHz": {"r²SCAN": [-36.9, -37.1, -62.6], "LAK": [-36.3, -36.6, -61.3], "HSE06": [-40.3, -40.8, -68.5]}}, {"nucleus": "⁶⁹Ga of atom 41", "neighbours": "O at 1.81, 1.83, 1.86 and 1.94 Å; nearest metal In at 2.98 Å", "from_the_defect_Å": 5.4, "in_the_perfect_film": "O at 1.81, 1.82, 1.82 and 1.94 Å; nearest metal Zn at 3.06 Å", "moved_from_there_Å": 0.04, "spin_in_s,_p_and_d": {"r²SCAN": "0.007 0.004 0.001", "LAK": "0.006 0.004 0.001", "HSE06": "0.006 0.004 0.001"}, "isotropic_coupling_MHz": {"r²SCAN": 129, "LAK": 115, "HSE06": 113}, "principal_values_MHz": {"r²SCAN": [125, 126, 135], "LAK": [111, 112, 123], "HSE06": [110, 110, 120]}}, {"nucleus": "¹¹⁵In of atom 6", "neighbours": "O at 2.13, 2.17, 2.20, 2.20, 2.26 and 2.27 Å; nearest metal Zn at 3.18 Å", "from_the_defect_Å": 4.9, "in_the_perfect_film": "O at 2.14, 2.15, 2.16, 2.20, 2.25 and 2.29 Å; nearest metal In at 3.25 Å", "moved_from_there_Å": 0.06, "spin_in_s,_p_and_d": {"r²SCAN": "0.003 0.000 0.000", "LAK": "0.002 0.000 0.000", "HSE06": "0.003 0.000 0.000"}, "isotropic_coupling_MHz": {"r²SCAN": 85.6, "LAK": 59.5, "HSE06": 72.2}, "principal_values_MHz": {"r²SCAN": [84.7, 84.8, 87.2], "LAK": [58.6, 58.7, 61.3], "HSE06": [71.1, 71.3, 74.1]}}], "ESR_pattern's_standard_deviation_mT": {"whole": {"r²SCAN": 707.9, "LAK": 768.5, "HSE06": 754.4}, "without_the_nucleus_that_adds_most": {"r²SCAN": 83.2, "LAK": 83.7, "HSE06": 87.6}}, "run_times": ["r²SCAN single point with spin, and hyperfine couplings, in VASP (168 atoms): 2,223 s on 16 vCPUs (AMD EPYC).", "LAK single point with spin, and hyperfine couplings, in VASP (168 atoms): 1,704 s on 16 vCPUs (Intel Xeon).", "HSE06 single point with spin, and hyperfine couplings, in VASP (168 atoms): 3,787 s on 32 vCPUs (AMD EPYC)."]}